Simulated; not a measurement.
{"formula": "Na2Cd(SO4)2", "space_group": "C2/c", "property": "Seebeck coefficient against doping and temperature", "of": {"carriers": "holes"}, "method": {"name": "Boltzmann equation at a constant relaxation time, on HSE06's bands with spin–orbit coupling, as our own script fitted them to its levels and r²SCAN's", "program": "The DFT code and BoltzTraP2 26.3.1", "known_error": "In our only tests with gaps over 1 eV in r²SCAN, on three oxides and TiCoSb, whose gaps reach 2.2 eV, it fell short of all 14 measured coefficients, typically by a third."}, "notes": ["BoltzTraP2 interpolated the bands from 160 k-points that symmetry leaves distinct, and misses further points near the edges by about 2 meV.", "Each mass is that of one parabolic band with as many holes and the same conductivity or Seebeck coefficient.", "The values without an axis are for grains of all orientations side by side. In so low a symmetry the axes are the conductivity's principal ones, which are found anew at each doping and temperature.", "While one sign of carrier conducts, the coefficient depends on how the relaxation time changes with energy, and not on its length. The second set of values has scattering in proportion to the density of states, which in doped crystals missed measurements by more, nearly always falling short, and sometimes had the wrong sign.", "The highest power factor is sought among the dopings of 10¹⁷ to 10²¹ per cm³ that give the coefficient the carriers' own sign, and leave the Fermi level within 0.5 eV of the gap.", "Doping only moves the Fermi level in the static crystal's bands, which is crude at 10²¹ per cm³. Phonon drag and polarons are left out, and whether the crystal can be so doped or so heated isn't calculated.", "The remaining notes are on the crystal's structure and ground state.", "The gap in r²SCAN is typically 20 to 30% too narrow, by our tests."], "values": {"net_doping_per_cm3": [1e+18, 1e+19, 1e+20, 1e+21], "seebeck_coefficient_microvolt_per_K": {"300 K": [692, 493, 297, 115], "600 K": [755, 557, 358, 161], "900 K": [788, 590, 392, 193]}, "seebeck_coefficient_with_scattering_by_density_of_states_microvolt_per_K": {"300 K": [638, 440, 247, 82], "600 K": [718, 519, 322, 129], "900 K": [757, 558, 360, 162]}, "seebeck_coefficient_by_axis_microvolt_per_K": {"best conducting": {"300 K": [691, 493, 297, 114], "600 K": [755, 557, 358, 162], "900 K": [788, 590, 391, 193]}, "second": {"300 K": [691, 493, 296, 113], "600 K": [749, 550, 352, 152], "900 K": [780, 582, 383, 183]}, "third": {"300 K": [694, 496, 300, 121], "600 K": [769, 571, 373, 180], "900 K": [806, 608, 410, 213]}}, "conductivity_over_relaxation_time_1e18_per_ohm_m_s": {"300 K": [0.0089, 0.089, 0.88, 7.7], "600 K": [0.0065, 0.065, 0.65, 5.7], "900 K": [0.0046, 0.046, 0.46, 4.1]}, "conductivity_over_relaxation_time_by_axis_1e18_per_ohm_m_s": {"best conducting": {"300 K": [0.013, 0.13, 1.3, 12], "600 K": [0.0099, 0.099, 0.97, 8.6], "900 K": [0.007, 0.069, 0.69, 6.2]}, "second": {"300 K": [0.0096, 0.096, 0.94, 8.2], "600 K": [0.0068, 0.068, 0.68, 5.9], "900 K": [0.0047, 0.046, 0.46, 4.0]}, "third": {"300 K": [0.0037, 0.037, 0.37, 3.2], "600 K": [0.0029, 0.029, 0.29, 2.6], "900 K": [0.0022, 0.022, 0.22, 2.0]}}, "fermi_level_below_the_valence_band_top_eV": {"300 K": [-0.15, -0.09, -0.02, 0.06], "600 K": [-0.35, -0.23, -0.11, 0.02], "900 K": [-0.58, -0.4, -0.22, -0.03]}, "conductivity_mass_in_electron_masses": {"300 K": [3.2, 3.2, 3.2, 3.7], "600 K": [4.3, 4.3, 4.4, 4.9], "900 K": [6.1, 6.1, 6.2, 6.9]}, "seebeck_mass_in_electron_masses": {"300 K": [4.6, 4.6, 4.6, 4.3], "600 K": [3.8, 3.8, 3.8, 3.4], "900 K": [3.3, 3.3, 3.2, 3.0]}, "highest_power_factor_over_relaxation_time_1e10_W_per_m_K2_s": {"300 K": 11, "600 K": 15, "900 K": 15}, "doping_at_that_power_factor_per_cm3": {"300 K": 5e+20, "600 K": 7e+20, "900 K": 1e+21}, "seebeck_coefficient_at_that_power_factor_microvolt_per_K": {"300 K": 167, "600 K": 191, "900 K": 196}, "gap_of_these_bands_eV": 5.99}, "structure": {"cell": {"a": 10.005, "b": 8.211, "c": 8.606, "beta": 113.86}, "sites": [["Na", "8f", 0.1379, 0.0551, 0.436], ["Cd", "4e", 0, 0.5657, 0.25], ["S", "8f", 0.1895, 0.2866, 0.1883], ["O", "8f", 0.1157, 0.1283, 0.1336], ["O", "8f", 0.1363, 0.4106, 0.0524], ["O", "8f", 0.1497, 0.2288, 0.7527], ["O", "8f", 0.1587, 0.3461, 0.3348]], "relaxed_in": "r²SCAN", "starting_structure": "a measured one from the Crystallography Open Database"}, "ground_state": {"method": "r²SCAN", "program": "dft", "energy_above_hull_meV_per_atom": 0, "magnetic_order": "none"}, "notes_on_the_results": {"notes": ["The bands are r²SCAN's, corrected by a fit to HSE06's own levels at 36 k-points. Near the edges the fit misses a point that is left out of it by about 2 meV, on average.", "The bands have a gap of 5.99 eV, against a gap of 4.79 eV in r²SCAN with spin–orbit coupling.", "Within 0.3 eV of their top, the valence bands have maxima at a point near k = (0.77, 0, −0.56) (2 valleys) and at the zone-boundary point k = (1, 0, 0) (one valley, 0.29 eV lower). Here k is in the reciprocal axes of the conventional cell. Valleys with a barrier of under 15 meV between them count as one."]}, "run_times": {"this_property": ["r²SCAN+SOC single point with band energies, 6 runs (26 atoms, 32 k-points): from 12 s (bands at 7 k-points) to 63 s (bands at 56 k-points) on 16 vCPUs, summing to 3.5 min.", "Gaussian-process model of a hybrid's correction to the bands, 3 runs: 1 s each on 4 vCPUs (AMD EPYC), summing to 3 s.", "HSE06+SOC single point with band energies, 3 runs (26 atoms, 12 k-points, light settings): from 90 s (bands at 9 k-points) to 3.1 min (bands at 12 k-points) on 32 vCPUs (Intel Xeon), summing to 6.3 min.", "BoltzTraP2, band interpolation and Boltzmann transport (26 atoms, 14 bands, 160 irreducible k-points): 5 s on 4 vCPUs (AMD EPYC).", "BoltzTraP2, band interpolation and search for valleys (26 atoms, 14 bands, 160 irreducible k-points): 2 s on 4 vCPUs (AMD EPYC).", "Together these used 4.3 vCPU-hours."]}}